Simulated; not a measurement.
{"formula": "C14H16CoN6O4S2", "space_group": "P-1", "property": "band gap and magnetic moments under pressure", "method": {"name": "r²SCAN+rVV10, from cells of slightly less and more volume with the shape and atoms relaxed, at 0 K", "program": "dft", "known_error": "In our tests of r²SCAN on nine mostly stiff crystals without moments, the gap's dE/d ln V was on average 1.0 eV from the measured one and its dE/dP 7 meV per GPa, though a soft crystal's error per GPa can be many times that, and those tests say nothing of a magnet's slopes."}, "notes": ["Its molecules, chains or layers are only weakly bound to one another, so the modulus, and any slope per GPa, is rough.", "The remaining notes are on the crystal's structure and ground state.", "Without a U, the gap in r²SCAN+rVV10 of a compound with moments on an open d shell can be several times too narrow.", "r²SCAN+rVV10 can choose the wrong magnetic order, or give one to a crystal that really has none."], "caution": "Some of these results are doubtful; see the notes after them.", "structure": {"cell": {"a": 7.406, "b": 7.944, "c": 8.898, "alpha": 73.88, "beta": 70.25, "gamma": 65.64}, "sites": [["Co", "1a", 0, 0, 0], ["C", "2i", 0.0041, 0.2527, 0.3778], ["C", "2i", 0.0455, 0.1793, 0.2399], ["C", "2i", 0.1537, 0.3167, 0.4021], ["C", "2i", 0.1759, 0.7443, 0.5027], ["C", "2i", 0.2569, 0.8769, 0.6706], ["C", "2i", 0.31, 0.8076, 0.5284], ["C", "2i", 0.4337, 0.7656, 0.0701], ["O", "2i", 0.0521, 0.2401, 0.8587], ["O", "2i", 0.17, 0.3048, 0.5391], ["N", "2i", 0.081, 0.886, 0.7837], ["N", "2i", 0.2728, 0.3818, 0.2689], ["N", "2i", 0.2961, 0.8832, 0.0225], ["H", "2i", 0.0735, 0.2577, 0.7409], ["H", "2i", 0.1628, 0.2679, 0.8709], ["H", "2i", 0.188, 0.1657, 0.1469], ["H", "2i", 0.2096, 0.6923, 0.3923], ["H", "2i", 0.2473, 0.4122, 0.1578], ["H", "2i", 0.3566, 0.9277, 0.6966], ["H", "2i", 0.3805, 0.4232, 0.2782], ["H", "2i", 0.4549, 0.8015, 0.4408], ["S", "2i", 0.3769, 0.4019, 0.8642]], "relaxed_in": "r²SCAN+rVV10", "starting_structure": "a measured one from the Crystallography Open Database"}, "values": {"gap_slope_with_pressure_meV_per_GPa": -0.2, "gap_slope_with_log_volume_eV": 0.0, "least_direct_gap_slope_with_log_volume_eV": 0.2, "log_moment_slope_with_log_volume": -0.02, "hydrostatic_bulk_modulus_GPa": 14.4}, "ground_state": {"method": "r²SCAN+rVV10", "program": "dft", "energy_above_hull_meV_per_atom": 189, "band_gap_eV": 1.66, "magnetic_order": "ferromagnetic", "kind_of_order_is_decided_in_this_method": false}, "notes_on_the_results": {"notes": ["With 2% less and more volume (steps of 0.02 in ln V), and the shape and atoms relaxed, in the same magnetic order, the pressure changes by +0.31 and −0.26 GPa, which is a bulk modulus of 14.4 GPa. Each 1% of volume changes a by 0.31%, b by 0.40% and c by 0.15%, and the angles too.", "The r²SCAN+rVV10 gap changes by 0 meV when squeezed and by 0 meV when stretched, so dE/d ln V is 0.00 eV and dE/dP is −0.2 meV per GPa.", "The least direct gap changes by −5 meV when squeezed and by +4 meV when stretched, so its dE/d ln V is 0.20 eV and its dE/dP is −14.2 meV per GPa.", "The integral of the spin density's size, which is 0.07 μB per atom, changes by +0.03% when squeezed and by −0.03% when stretched, so d ln m/d ln V is −0.02. The net moment doesn't change.", "A slope of under 1 eV in the volume is within the method's error, so even its sign is unsure.", "The remaining notes are on the crystal's structure and ground state.", "The magnetic order is undecided, since the lowest states are too close to rank with confidence. The spins lie 7.4 Å or more apart and hardly couple, so they would be paramagnetic at all but the lowest temperatures."]}, "run_times": {"this_property": ["r²SCAN+rVV10 relaxation in a fixed cell, 11 runs (43 atoms, 100 k-points, spin-polarised): from 41 s (1 step) to 4.7 min (8 steps) on 16 vCPUs, summing to 30 min.", "r²SCAN+rVV10 single point with band energies, 3 runs (43 atoms, 100 k-points, bands at 55 k-points, spin-polarised): 75 to 95 s each on 16 vCPUs (Intel Xeon), summing to 4.2 min.", "Together these used 9.2 vCPU-hours."]}}